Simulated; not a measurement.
{"formula": "HfCr5P3", "space_group": "P2_1/m", "property": "magnetic ground state among collinear orders", "method": {"name": "r²SCAN", "program": "dft", "known_error": "On metals of V to Ni other than oxides and halides in our tests, it told rightly whether a magnet has a net moment or is an antiferromagnet in 82 of 96, made strong magnets' net moments 14% too large on average, and gave moments to 13 of 22 that have no magnetic order. Its competing phases and elements may have used any of our builds. Put on one zero, their energies agreed within 0.13 meV per atom in nine of ten, but about one magnetic run in fifty ended in another state."}, "notes": ["The moments are spins alone, and a site's is that within a sphere whose radius is about 0.4 of its atom's shortest bond.", "A label such as Cr1 counts that element's sites, in the structure's order.", "The values with spin–orbit coupling rest on a further run, with no atom moved and the spins started along c. All the others leave it out.", "r²SCAN puts the magnetic metals Cr, Fe and Co too low in energy beside many of their compounds, so one that has been made can seem unstable, most of all where that element is among its competing phases.", "Plain r²SCAN's moments in the antiferromagnetic metals that we tested were about right where the measured ones are large, but 1 to 2 μB too high where those are about 2 μB or less. Plain r²SCAN also gives moments, small or large, to many metals that have no magnetic order.", "r²SCAN's large moments on Cr made several metals' volumes over 5% too large in our tests."], "caution": "Some of these results are doubtful; see the notes after them.", "values": {"magnetic_order": "antiferromagnetic", "kind_of_order_is_decided_in_this_method": false, "net_moment_μB_per_formula_unit": 0.0, "site_moments_μB": {"Cr1": [1.91, -1.91], "Cr2": [1.78, -1.78], "Cr3": [1.89, -1.89], "Cr4": [2.82, -2.82], "Cr5": [1.97, -1.97]}, "with_spin_orbit": {"sizes_of_spin_moments_μB": {"Cr": {"from": 1.77, "to": 2.82}}}, "without_it_on_the_same_k_points": {"sizes_of_spin_moments_μB": {"Cr": {"from": 1.78, "to": 2.82}}}, "list_of_orders": [{"order": "the ground state's order (spins opposed in all of the Cr3–Cr3 pairs at 2.51 Å, all of the Cr2–Cr5 pairs at 2.53 Å, none of the Cr1–Cr3 pairs at 2.70 Å and all of the Cr2–Cr4 pairs at 2.75 Å)", "energy_meV_per_magnetic_atom": -122}, {"order": "spins opposed in all of the Cr3–Cr3 pairs at 2.51 Å, all of the Cr2–Cr5 pairs at 2.53 Å, none of the Cr1–Cr3 pairs at 2.70 Å and half of the Cr2–Cr4 pairs at 2.75 Å", "energy_meV_per_magnetic_atom": -114}, {"order": "spins opposed in all of the Cr3–Cr3 pairs at 2.51 Å, all of the Cr2–Cr5 pairs at 2.53 Å, all of the Cr1–Cr3 pairs at 2.70 Å and all of the Cr2–Cr4 pairs at 2.75 Å", "energy_meV_per_magnetic_atom": -100}, {"order": "parallel spins (0.8 to 2.6 μB on Cr)", "energy_meV_per_magnetic_atom": 0}]}, "structure": {"cell": {"a": 7.163, "b": 3.618, "c": 9.405, "beta": 100.79}, "sites": [["Hf", "2e", 0.1931, 0.25, 0.2783], ["Cr", "2e", 0.0824, 0.25, 0.5836], ["Cr", "2e", 0.3753, 0.25, 0.0053], ["Cr", "2e", 0.4584, 0.25, 0.5812], ["Cr", "2e", 0.6863, 0.25, 0.2273], ["Cr", "2e", 0.8724, 0.25, 0.9943], ["P", "2e", 0.0893, 0.25, 0.8318], ["P", "2e", 0.5731, 0.25, 0.8279], ["P", "2e", 0.7499, 0.25, 0.4963]], "relaxed_in": "r²SCAN", "starting_structure": "a guess, made by putting other elements into another crystal's structure, and relaxing or resizing it with learned potentials"}, "ground_state": {"method": "r²SCAN", "program": "dft", "energy_above_hull_meV_per_atom": 20}, "notes_on_the_results": {"notes": ["By their coarse meshes of k-points, the list's energies can be several meV off.", "The magnetic order is undecided, since the lowest states are too close to rank with confidence. One of them has a net moment of 1.4 μB per formula unit, and the values are for another. Spins are opposed in all of the Cr3–Cr3 pairs at 2.51 Å and in all of the Cr2–Cr5 pairs at 2.53 Å.", "This is the lowest state found from 87 collinear starts. The list's distances and energies, per Cr, are from rougher runs with fewer k-points, on one structure close to the final one. With the two compared states relaxed and with the full k-points, this state lies 64 meV per Cr below the state that parallel spins led to. Some spins of a parallel start turned over by themselves, so there is no relaxed parallel state to compare with. The list leaves out further states, from −93 up."]}}